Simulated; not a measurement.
{"formula": "ZnGa12Al7", "space_group": "R-3", "property": "optical response and colour of a metal", "method": {"name": "r²SCAN", "program": "dft", "known_error": "In our tests on 21 metals, its reflectance near 633 nm missed the measured one by 4 percentage points in the median, but by 19 to 28 in copper, TiN and AuAl₂, and in an earlier test by 38 in VN."}, "notes": ["The spectrum is that of independent particles, without local fields or spin–orbit coupling. The free electrons' damping isn't calculated, but taken as 0.1 eV. The transitions between bands are smeared by 0.1 eV, and their lifetimes, which would smooth peaks and dips, are left out.", "A reflectance is a flat surface's at normal incidence, and the colour is that of its mirror reflection in daylight. They and ε are means over polarisations. The film is free-standing and has that mean ε, and the sunlight is AM1.5G. The sphere is far smaller than the wavelength, and a value for a range is a mean over photon energy.", "The lowest plasmon is taken as the first energy at which ε₁ rises through zero with an ε₂ under 2, or under 5 if that zero is sharp. The strongest peak of energy loss can lie far higher. Over 8 eV ε₁ often grazes zero, so the plasmon can be many eV wide, and another zero could have counted. Its energy hasn't been tested against measurement."], "structure": {"cell": {"a": 11.601, "c": 9.145}, "sites": [["Zn", "3a", 0, 0, 0], ["Ga", "18f", 0.0438, 0.2538, 0.4246], ["Ga", "18f", 0.0561, 0.5491, 0.6544], ["Al", "3b", 0, 0, 0.5], ["Al", "18f", -0.0043, 0.8575, 0.2479]], "relaxed_in": "r²SCAN", "starting_structure": "a calculated one from the Alexandria database"}, "values": {"unscreened_plasma_energy_of_free_electrons_eV": 6.79, "least_unscreened_plasma_energy_over_polarisations_eV": 6.43, "polarisation_of_plasmon_and_onset": "none, as they are those of the mean ε", "lowest_plasmon_eV": 14.22, "interband_onset_eV": null, "reflectance_percent": {"450 nm": 90, "550 nm": 90, "633 nm": 90, "650 nm": 90}, "permittivity_at_633_nm": {"ε1": -53, "ε2": 24}, "interband_ε2": {"0.5 eV": 359, "0.75 eV": 206, "1 eV": 124, "1.25 eV": 74, "1.5 eV": 48, "2 eV": 22, "3 eV": 6.9, "5 eV": 1.5}, "plasmonic_quality_−ε1/ε2_at_633_nm": 2.2, "colour_CIELAB": {"L*": 96, "a*": 0, "b*": 0, "C*": 0}, "sunlight_absorbed_by_an_opaque_piece_percent": 10, "daylight_through_a_10_nm_film_percent": 9, "width_of_hyperbolic_range_eV": 0.0, "absorption_of_a_small_sphere_in_water_um2_per_um3": {"400 to 700 nm": 2.9, "700 to 1350 nm": 0.77}, "mean_interband_ε2_from_800_to_2500_nm": 145}, "ground_state": {"method": "r²SCAN", "program": "dft", "energy_above_hull_meV_per_atom": 123, "magnetic_order": "none"}, "notes_on_the_results": {"notes": ["The free electrons' plasma energy is 6.79 eV (7.0 across c and 6.4 along c). With the transitions between bands, the lowest plasmon lies at 14.22 eV, where the mean ε₁ rises through zero and ε₂, with the free electrons' part, is 0.10.", "The mean ε₂ of the transitions between bands is already over 1 at 0.3 eV, the lowest energy that is looked at, so no onset is given. A clear window, in which it stays under 1 just above the plasmon, is looked for only where the plasmon lies under 5 eV.", "At 633 nm, depending on the polarisation, it reflects 91% across c and 87% along c, a contrast of 4 points.", "The absorption of a small sphere of it in water has no strong, clear peak between 0.5 and 5 eV, but rises to 32 μm² per μm³ by 5 eV. The sphere's plasmon needs ε₁ near −3.5 and a small ε₂."]}, "run_times": {"this_property": ["r²SCAN single point with independent-particle optics (20 atoms, 176 k-points, 202 bands, k·p interpolation between the k-points): 77 s on 16 vCPUs (AMD EPYC)."]}}